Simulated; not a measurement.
{"formula": "Bi2(SeO3)2(SeO4)", "space_group": "C2/c", "property": "Seebeck coefficient against doping and temperature", "of": {"carriers": "holes"}, "method": {"name": "Boltzmann equation at a constant relaxation time, on r²SCAN's bands with spin–orbit coupling", "program": "The DFT code and BoltzTraP2 26.3.1"}, "notes": ["BoltzTraP2 interpolated the bands from 81 k-points that symmetry leaves distinct, and misses further points near the edges by about 2 meV.", "Each mass is that of one parabolic band with as many holes and the same conductivity or Seebeck coefficient.", "The values without an axis are for grains of all orientations side by side. In so low a symmetry the axes are the conductivity's principal ones, which are found anew at each doping and temperature.", "While one sign of carrier conducts, the coefficient depends on how the relaxation time changes with energy, and not on its length. The second set of values has scattering in proportion to the density of states, which in doped crystals missed measurements by more, nearly always falling short, and sometimes had the wrong sign.", "Doping only moves the Fermi level in the static crystal's bands, which is crude at 10²¹ per cm³. Phonon drag and polarons are left out, and whether the crystal can be so doped or so heated isn't calculated.", "The remaining notes are on the crystal's structure and ground state.", "With spin–orbit coupling a gap in r²SCAN is usually too narrow, so it needn't be nearer the real one than the gap without."], "caution": "Some of these results are doubtful; see the notes after them.", "values": {"net_doping_per_cm3": [1e+18, 1e+19, 1e+20, 1e+21], "seebeck_coefficient_microvolt_per_K": {"300 K": [715, 517, 321, 135], "600 K": [776, 578, 380, 181], "900 K": [814, 616, 417, 220]}, "seebeck_coefficient_with_scattering_by_density_of_states_microvolt_per_K": {"300 K": [644, 446, 250, 70], "600 K": [742, 544, 346, 156], "900 K": [801, 603, 405, 214]}, "seebeck_coefficient_by_axis_microvolt_per_K": {"best conducting": {"300 K": [707, 509, 312, 127], "600 K": [771, 573, 375, 176], "900 K": [808, 609, 411, 213]}, "second": {"300 K": [716, 518, 321, 130], "600 K": [776, 578, 380, 181], "900 K": [826, 628, 430, 236]}, "third": {"300 K": [738, 540, 343, 158], "600 K": [788, 590, 391, 190], "900 K": [814, 616, 417, 217]}}, "conductivity_over_relaxation_time_1e18_per_ohm_m_s": {"300 K": [0.0032, 0.032, 0.3, 2.3], "600 K": [0.0015, 0.015, 0.15, 1.3], "900 K": [0.0011, 0.011, 0.11, 0.97]}, "conductivity_over_relaxation_time_by_axis_1e18_per_ohm_m_s": {"best conducting": {"300 K": [0.0052, 0.051, 0.49, 3.5], "600 K": [0.0024, 0.023, 0.23, 2.0], "900 K": [0.0016, 0.016, 0.16, 1.4]}, "second": {"300 K": [0.0024, 0.024, 0.23, 1.8], "600 K": [0.0012, 0.012, 0.11, 0.98], "900 K": [0.00084, 0.0084, 0.083, 0.76]}, "third": {"300 K": [0.0019, 0.019, 0.19, 1.5], "600 K": [0.0011, 0.011, 0.11, 0.95], "900 K": [0.00078, 0.0078, 0.077, 0.71]}}, "fermi_level_below_the_valence_band_top_eV": {"300 K": [-0.17, -0.11, -0.05, 0.02], "600 K": [-0.39, -0.27, -0.15, -0.03], "900 K": [-0.63, -0.45, -0.27, -0.08]}, "conductivity_mass_in_electron_masses": {"300 K": [8.9, 8.9, 9.3, 12], "600 K": [18, 18, 19, 22], "900 K": [26, 26, 26, 29]}, "seebeck_mass_in_electron_masses": {"300 K": [5.6, 5.6, 5.6, 5.3], "600 K": [4.5, 4.5, 4.4, 4.1], "900 K": [4.0, 4.0, 4.0, 3.8]}, "highest_power_factor_over_relaxation_time_1e10_W_per_m_K2_s": {"300 K": 4.7, "600 K": 4.3, "900 K": 4.7}, "doping_at_that_power_factor_per_cm3": {"300 K": 5e+20, "600 K": 8e+20, "900 K": 1e+21}, "seebeck_coefficient_at_that_power_factor_microvolt_per_K": {"300 K": 188, "600 K": 201, "900 K": 220}, "gap_of_these_bands_eV": 3.61}, "structure": {"cell": {"a": 15.994, "b": 7.568, "c": 8.089, "beta": 112.99}, "sites": [["Bi", "8f", 0.18, 0.1536, 0.1505], ["Se", "4e", 0, 0.8911, 0.25], ["Se", "8f", 0.1261, 0.4271, 0.4675], ["O", "8f", 0.0196, 0.2282, 0.9318], ["O", "8f", 0.0927, 0.0121, 0.305], ["O", "8f", 0.1294, 0.3747, 0.2654], ["O", "8f", 0.1914, 0.2711, 0.6112], ["O", "8f", 0.2053, 0.3995, 0.0185]], "relaxed_in": "r²SCAN", "starting_structure": "a measured one from the Crystallography Open Database"}, "ground_state": {"method": "r²SCAN", "program": "dft", "energy_above_hull_meV_per_atom": 0, "magnetic_order": "none"}, "notes_on_the_results": {"notes": ["The holes are so heavy that they may hop rather than move in bands, which the calculation assumes.", "The bands have a gap of 3.61 eV, against a gap of 4.06 eV without spin–orbit coupling.", "Within 0.3 eV of their top, the valence bands have maxima at a point near k = (0.23, 0, 0.33) (2 valleys) and at a point near k = (0, 0.23, 0) (2 valleys, 0.21 eV lower). Here k is in the reciprocal axes of the conventional cell. Valleys with a barrier of under 15 meV between them count as one.", "The highest power factor is sought among the dopings of 10¹⁷ to 10²¹ per cm³ that give the coefficient the carriers' own sign, and leave the Fermi level within 0.5 eV of the gap. At 900 K it is still rising at one of those limits.", "The remaining notes are on the crystal's structure and ground state.", "The ground state's band edges weren't searched for again with spin–orbit coupling, so its gap with that may be too wide.", "Without spin–orbit coupling, a wide gap in r²SCAN of an oxide of Bi is typically within about 10% of the measured edge of absorption."], "on_the_method": {"known_error": "In our only tests with gaps over 1 eV in r²SCAN, on three oxides and TiCoSb, whose gaps reach 2.2 eV, it fell short of all 14 measured coefficients, typically by a third."}}, "run_times": {"this_property": ["r²SCAN+SOC single point with band energies, 3 runs (30 atoms, 3×3×3 k-mesh): from 17 s (bands at 5 k-points) to 83 s (bands at 84 k-points) on 16 vCPUs (AMD EPYC), summing to 2.5 min.", "BoltzTraP2, band interpolation and Boltzmann transport (30 atoms, 21 bands, 81 irreducible k-points): 6 s on 4 vCPUs (AMD EPYC).", "BoltzTraP2, band interpolation and search for valleys (30 atoms, 21 bands, 81 irreducible k-points): 2 s on 4 vCPUs (AMD EPYC).", "Together these used 40 vCPU-minutes."]}}